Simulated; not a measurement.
{"formula": "Ag4ZnGa7", "space_group": "P-3m1", "property": "optical response and colour of a metal", "method": {"name": "r²SCAN", "program": "dft", "known_error": "In our tests on 21 metals, its reflectance near 633 nm missed the measured one by 4 percentage points in the median, but by 19 to 28 in copper, TiN and AuAl₂, and in an earlier test by 38 in VN."}, "notes": ["The spectrum is that of independent particles, without local fields or spin–orbit coupling. The free electrons' damping isn't calculated, but taken as 0.1 eV. The transitions between bands are smeared by 0.1 eV, and their lifetimes, which would smooth peaks and dips, are left out.", "A reflectance is a flat surface's at normal incidence, and the colour is that of its mirror reflection in daylight. They and ε are means over polarisations. The film is free-standing and has that mean ε, and the sunlight is AM1.5G. The sphere is far smaller than the wavelength, and a value for a range is a mean over photon energy.", "r²SCAN puts the filled d bands of Ag too high, so any transitions from them begin too low, in a true metal by some tenths of an eV.", "The lowest plasmon is taken as the first energy at which ε₁ rises through zero with an ε₂ under 2, or under 5 if that zero is sharp. The strongest peak of energy loss can lie far higher. Over 8 eV ε₁ often grazes zero, so the plasmon can be many eV wide, and another zero could have counted. Its energy hasn't been tested against measurement."], "structure": {"cell": {"a": 3.03, "c": 25.569}, "sites": [["Ag", "2d", "1/3", "2/3", 0.1636], ["Ag", "2d", "1/3", "2/3", 0.4148], ["Zn", "1a", 0, 0, 0], ["Ga", "1b", 0, 0, 0.5], ["Ga", "2c", 0, 0, 0.2474], ["Ga", "2d", "1/3", "2/3", 0.6691], ["Ga", "2d", "1/3", "2/3", 0.9204]], "relaxed_in": "r²SCAN", "starting_structure": "a calculated one from the Alexandria database"}, "values": {"unscreened_plasma_energy_of_free_electrons_eV": 7.5, "least_unscreened_plasma_energy_over_polarisations_eV": 5.66, "polarisation_of_plasmon_and_onset": "across c", "lowest_plasmon_eV": 12.17, "interband_onset_eV": null, "reflectance_percent": {"450 nm": 80, "550 nm": 81, "633 nm": 82, "650 nm": 82}, "permittivity_at_633_nm": {"ε1": -28, "ε2": 23}, "interband_ε2": {"0.5 eV": 159, "0.75 eV": 95, "1 eV": 57, "1.25 eV": 44, "1.5 eV": 28, "2 eV": 21, "3 eV": 11, "5 eV": 2.9}, "plasmonic_quality_−ε1/ε2_at_633_nm": 1.2, "colour_CIELAB": {"L*": 92, "a*": 0, "b*": 1, "C*": 1}, "sunlight_absorbed_by_an_opaque_piece_percent": 17, "daylight_through_a_10_nm_film_percent": 15, "width_of_hyperbolic_range_eV": 0.0, "absorption_of_a_small_sphere_in_water_um2_per_um3": {"400 to 700 nm": 6.4, "700 to 1350 nm": 1.9}, "mean_interband_ε2_from_800_to_2500_nm": 68}, "ground_state": {"method": "r²SCAN", "program": "dft", "energy_above_hull_meV_per_atom": 65, "magnetic_order": "none"}, "notes_on_the_results": {"notes": ["The free electrons' plasma energy is 7.50 eV (8.3 across c and 5.7 along c). The plasmon is given for light polarised across c, where the crystal conducts best. With the transitions between bands, the lowest plasmon lies at 12.17 eV, where that polarisation's ε₁ rises through zero and ε₂, with the free electrons' part, is 0.85.", "For light polarised across c, the ε₂ of the transitions between bands is already over 1 at 0.3 eV, the lowest energy that is looked at, so no onset is given. A clear window, in which it stays under 1 just above the plasmon, is looked for only where the plasmon lies under 5 eV.", "At 633 nm, by axis, ε is −39 + 14i across c and −4.9 + 39i along c. Depending on the polarisation, it reflects 90% across c and 66% along c, a contrast of 24 points.", "The absorption of a small sphere of it in water has no strong, clear peak between 0.5 and 5 eV, but rises to 128 μm² per μm³ by 5 eV. The sphere's plasmon needs ε₁ near −3.5 and a small ε₂.", "From 1.67 eV to 1.86 eV, ε₁ is negative for one polarisation and positive for another. But to count as hyperbolic it has to be larger in size than ε₂ in both, and no such range is 0.05 eV wide. Within that stretch it comes nearest at 1.76 eV, where ε is −49 + 20i across c and 3.1 + 34i along c."]}, "run_times": {"this_property": ["r²SCAN single point with independent-particle optics (12 atoms, 392 k-points, 155 bands, k·p interpolation between the k-points): 2.7 min on 4 vCPUs (AMD EPYC)."]}}